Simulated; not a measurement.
{"formula": "Hf3NbRu2", "space_group": "P4/mmm", "property": "relaxed structure and formation energy", "method": {"name": "r²SCAN", "program": "dft", "known_error": "On alloys and other crystals with few anions or none in our tests, it missed measured formation enthalpies by 0.05 eV per atom and volumes by 1.5% on average. Its competing phases and elements may have used any of our builds. Put on one zero, their energies agreed within 0.13 meV per atom in nine of ten, but about one magnetic run in fifty ended in another state."}, "notes": ["A learned potential took the relaxation's first steps, and DFT finished it. No distortion of lower symmetry was looked for, except any that an order of spins or orbitals brings, so the crystal may be unstable against one.", "The values with spin–orbit coupling rest on a further run, with no atom moved. All the others leave it out.", "The hull is built from a list of measured and predicted phases of these elements, in the same method. Most of those were relaxed by a learned potential and then loosely by DFT, which in a few left the potential's cell as it was.", "In our tests the cohesive energies of 22 transition metals missed by 0.4 eV per atom on average, and a compound carries its elements' errors in proportion.", "The states at the Fermi level are averaged over about 0.1 eV.", "A label such as Hf1 counts that element's sites, in the structure's order.", "The formation energy is relative to hcp Hf, bcc Nb and hcp Ru.", "Our list of phases has no other structure of this formula, so none was compared."], "values": {"formation_energy_eV_per_atom": -0.537, "energy_above_hull_meV_per_atom": 39, "cohesive_energy_eV_per_atom": 6.89, "band_gap_eV": 0.0, "states_at_fermi_level_per_eV_per_atom": 0.63, "unenhanced_sommerfeld_coefficient_mJ_per_K2_per_mol_of_atoms": 1.48, "density_g_per_cm3": 12.86, "volume_Å3_per_atom": 17.88, "magnetic_order": "none", "formation_energy_with_spin_orbit_eV_per_atom": -0.545, "band_gap_with_spin_orbit_eV": 0.0, "states_at_fermi_level_with_spin_orbit_per_eV_per_atom": 0.63, "dimensions_of_bonding": 3, "is_polar": false, "nearest_neighbours_Å": {"Hf–Ru": 2.8, "Hf–Nb": 2.98}, "neighbours": {"Hf1": "8 Ru at 2.80 Å and 6 Hf at 3.23 Å", "Hf2": "4 Ru at 2.80 Å, 4 Nb at 2.98 Å and 5 Hf at 3.23 Å", "Nb": "8 Hf at 2.98 Å and 4 Nb at 3.23 Å", "Ru": "8 Hf at 2.80 Å and 5 Ru at 3.23 Å"}, "shortest_distances_of_other_pairs_Å": {"Nb–Ru": 3.53}, "lowest_mixture_of_other_formulas": [{"formula": "HfRu", "space_group": "Pm-3m", "share_of_atoms": 0.667, "formation_energy_eV_per_atom": -0.864, "structure_is_from": "the Materials Project"}, {"formula": "Hf", "share_of_atoms": 0.167}, {"formula": "Nb", "share_of_atoms": 0.167}], "energy_above_that_mixture_meV_per_atom": 39}, "structure": {"cell": {"a": 3.229, "c": 10.287}, "sites": [["Hf", "1a", 0, 0, 0], ["Hf", "2g", 0, 0, 0.314], ["Nb", "1d", 0.5, 0.5, 0.5], ["Ru", "2h", 0.5, 0.5, 0.157]], "relaxed_in": "r²SCAN", "before_relaxation": {"source": "a calculated one from the Alexandria database", "space_group": "P4/mmm", "cell": {"a": 3.246, "c": 10.268}, "sites": [["Hf", "1a", 0, 0, 0], ["Hf", "2g", 0, 0, 0.3158], ["Nb", "1d", 0.5, 0.5, 0.5], ["Ru", "2h", 0.5, 0.5, 0.1574]]}}, "notes_on_the_results": {"notes": ["No lower state came from starting with parallel or opposed spins."]}, "run_times": {"relaxation_and_ground_state": ["The learned potential PET-MAD, first guess at the structure, which DFT may not use (6 atoms): 9 s on 4 vCPUs (AMD EPYC).", "r²SCAN single point, 10 runs: from 7 s (6 atoms, 288 k-points, light settings) to 30 s (12 atoms, 144 k-points, spin-polarised, light settings) on 4 vCPUs (AMD EPYC), summing to 2.9 min.", "r²SCAN relaxation (6 atoms, 384 k-points, 5 steps): 16 s on 4 vCPUs (AMD EPYC).", "r²SCAN relaxation (6 atoms, 864 k-points, 5 steps): 10 s on 16 vCPUs (AMD EPYC).", "r²SCAN single point with band energies (6 atoms, 392 k-points, bands at 207 k-points): 18 s on 4 vCPUs (AMD EPYC).", "r²SCAN single point with density of states (6 atoms, 243 k-points, 1,944-point k-mesh for the density of states): 12 s on 4 vCPUs (AMD EPYC).", "r²SCAN+SOC single point with density of states (6 atoms, 243 k-points, 1,944-point k-mesh for the density of states): 20 s on 16 vCPUs (AMD EPYC).", "Together these used 23 vCPU-minutes."]}}